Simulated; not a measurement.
{"formula": "Y8Pd24Al", "space_group": "Pm-3m", "property": "optical response and colour of a metal", "method": {"name": "r²SCAN", "program": "dft", "known_error": "In our tests on 21 metals, its reflectance near 633 nm missed the measured one by 4 percentage points in the median, but by 19 to 28 in copper, TiN and AuAl₂, and in an earlier test by 38 in VN."}, "notes": ["The spectrum is that of independent particles, without local fields or spin–orbit coupling. The free electrons' damping isn't calculated, but taken as 0.1 eV. The transitions between bands are smeared by 0.1 eV, and their lifetimes, which would smooth peaks and dips, are left out.", "A reflectance is a flat surface's at normal incidence, and the colour is that of its mirror reflection in daylight. They and ε are means over polarisations. The film is free-standing and has that mean ε, and the sunlight is AM1.5G. The sphere is far smaller than the wavelength, and a value for a range is a mean over photon energy.", "The lowest plasmon is taken as the first energy at which ε₁ rises through zero with an ε₂ under 2, or under 5 if that zero is sharp. The strongest peak of energy loss can lie far higher. Over 8 eV ε₁ often grazes zero, so the plasmon can be many eV wide, and another zero could have counted. Its energy hasn't been tested against measurement."], "structure": {"cell": {"a": 8.284}, "sites": [["Y", "8g", 0.2517, 0.2517, 0.2517], ["Pd", "6e", 0.29, 0, 0], ["Pd", "6f", 0.253, 0.5, 0.5], ["Pd", "12h", 0.26, 0.5, 0], ["Al", "1a", 0, 0, 0]], "relaxed_in": "r²SCAN", "starting_structure": "a calculated one from the Materials Cloud three-dimensional crystals database, as copied in the data set Massive Atomic Diversity"}, "values": {"unscreened_plasma_energy_of_free_electrons_eV": 3.15, "lowest_plasmon_eV": 9.42, "interband_onset_eV": null, "reflectance_percent": {"450 nm": 52, "550 nm": 57, "633 nm": 56, "650 nm": 56}, "permittivity_at_633_nm": {"ε1": 9.5, "ε2": 29}, "interband_ε2": {"0.5 eV": 12, "0.75 eV": 20, "1 eV": 7.2, "1.25 eV": 10, "1.5 eV": 22, "2 eV": 28, "3 eV": 18, "5 eV": 7.6}, "colour_CIELAB": {"L*": 80, "a*": -3, "b*": 3, "C*": 4}, "sunlight_absorbed_by_an_opaque_piece_percent": 48, "daylight_through_a_10_nm_film_percent": 16, "absorption_of_a_small_sphere_in_water_um2_per_um3": {"400 to 700 nm": 11, "700 to 1350 nm": 3.5}, "mean_interband_ε2_from_800_to_2500_nm": 14}, "ground_state": {"method": "r²SCAN", "program": "dft", "energy_above_hull_meV_per_atom": 0, "magnetic_order": "none"}, "notes_on_the_results": {"notes": ["The mean ε₁ first rises through zero at 0.90 eV, but with an ε₂ of 12 that is too damped to count as a plasmon. The lowest zero that is sharp, or has little loss, is the plasmon at 9.42 eV.", "Up to 8 eV, the mean ε₂ of the transitions between bands has a local peak of 29 at 1.9 eV. It is already over 1 at 0.3 eV, the lowest energy that is looked at, so no onset is given. A clear window, in which it stays under 1 just above the plasmon, is looked for only where the plasmon lies under 5 eV.", "Between 0.5 and 5 eV, a small sphere of it in water absorbs with its most prominent peak at 0.92 eV, where its cross-section for each volume is 7.8 μm² per μm³ and ε is 0.90 + 11i. By 5 eV that cross-section has risen further, to 71. The sphere's plasmon needs ε₁ near −3.5 and a small ε₂."]}, "run_times": {"this_property": ["r²SCAN single point with independent-particle optics (33 atoms, 108 k-points, 589 bands, k·p interpolation between the k-points): 7.2 min on 4 vCPUs (AMD EPYC)."]}}